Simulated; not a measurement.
{"formula": "CeIrGe", "space_group": "Pnma", "property": "Bader charges", "method": {"name": "r²SCAN, with Bader's analysis of the density", "program": "our DFT code", "known_error": "In our tests on over 100 crystals, our DFT code's and VASP's mean charges of an element differed by 0.01 e in the median, and by about 0.3 e at most, in perchlorates, where our DFT code's match a calculation with all the electrons."}, "notes": ["A Bader charge is not an oxidation state: in a salt it's usually smaller, and in an alloy it also counts how the atoms share the space.", "Our own script averages the atoms' charges, and gives any maximum of the density on a bond between two like atoms of a non-metal or metalloid to those atoms.", "Electrons between the atoms, as in an electride, count as an atom's unless the density has a maximum there.", "The values leave out spin–orbit coupling.", "The remaining notes are on the crystal's structure and ground state.", "r²SCAN leaves the 4f electron of trivalent Ce at the Fermi level, which can make an insulator a metal. A partly filled 4f shell has several states in r²SCAN, and a calculation can end in one that is up to 0.1 eV per atom above the lowest.", "r²SCAN can give a metal moments that are too large, or that the real one lacks, and can choose the wrong order."], "values": {"mean_charges_e": {"Ce": 1.49, "Ir": -1.34, "Ge": -0.15}, "mean_basin_volumes_Å3": {"Ce": 18.9, "Ir": 23.3, "Ge": 16.8}}, "structure": {"cell": {"a": 7.11, "b": 4.407, "c": 7.54}, "sites": [["Ce", "4c", 0.016, 0.25, 0.1992], ["Ir", "4c", 0.2874, 0.25, 0.9109], ["Ge", "4c", 0.176, 0.25, 0.5834]], "relaxed_in": "r²SCAN", "starting_structure": "a measured one from the Crystallography Open Database"}, "ground_state": {"method": "r²SCAN", "program": "our DFT code", "energy_above_hull_meV_per_atom": 0, "magnetic_order": "ferromagnetic"}, "run_times": {"this_property": ["Our DFT code, r²SCAN single point with Bader charges (12 atoms, 384 k-points, spin-polarised): 2.5 min on 16 vCPUs (AMD EPYC)."]}}